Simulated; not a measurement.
{"formula": "BiMnO4", "space_group": "Cmmm", "property": "band gap", "method": {"name": "HSE06, without phonons or spin–orbit coupling", "program": "dft", "known_error": "In our tests HSE06 left no gap in two magnets that are measured to have one of about 1 eV or more."}, "notes": ["The calculation keeps the crystal's symmetry, so it could miss a gap that needs orbitals or charges to order, or atoms to pair.", "The remaining notes are on the crystal's structure and ground state.", "r²SCAN+U can choose the wrong magnetic order, or give one to a crystal that really has none."], "caution": "The crystal's structure or ground state is in some doubt; see the notes after the results.", "values": {"band_gap_eV": 0.0, "sizes_of_the_largest_moments_within_atomic_spheres_μB": {"Mn": 3.23}}, "structure": {"cell": {"a": 6.616, "b": 6.592, "c": 3.299}, "sites": [["Bi", "2a", 0, 0, 0], ["Mn", "2c", 0.5, 0, 0.5], ["O", "4g", 0.3194, 0, 0], ["O", "4j", 0, 0.2103, 0.5]], "relaxed_in": "r²SCAN+U (U = 1.7 eV on Mn)", "starting_structure": "a calculated one from the Alexandria database"}, "ground_state": {"method": "r²SCAN+U", "program": "dft", "energy_above_hull_meV_per_atom": 139, "band_gap_eV": 0.0, "band_gap_with_spin_orbit_eV": 0.0, "magnetic_order": "antiferromagnetic"}, "notes_on_the_results": {"notes": ["The valence and conduction bands overlap, by at least 0.37 eV.", "The remaining notes are on the crystal's structure and ground state.", "In its magnetic order, a distortion shifts atoms by up to 0.02 Å, which is averaged out in the structure that is given.", "The crystal comes out as a metal with its U, which suits insulators: a U favours moments, and an order of charges or orbitals that would open a gap can be missed."]}, "run_times": {"this_property": ["HSE06 single point with band energies, 2 runs (12 atoms, 96 k-points, bands at 11 k-points, spin-polarised): 53 to 85 s each on 16 vCPUs (Intel Xeon).", "PBEsol+U single point, 2 runs (12 atoms, 18 k-points, spin-polarised): 7 s each on 4 vCPUs (Intel Xeon).", "PBEsol+U search for the lowest filling of the orbitals (12 atoms, 18 k-points, spin-polarised, light settings): 6 s on 4 vCPUs (Intel Xeon).", "Together these used 38 vCPU-minutes."]}}